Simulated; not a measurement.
{"formula": "SrNi2V2O8·2H2O", "space_group": "C2/m", "property": "refractive index and optical absorption", "method": {"name": "r²SCAN+U by independent particles, moved to HSE06's gap, without excitons, local fields, phonons or spin–orbit coupling", "program": "dft", "known_error": "We have no test on magnets, and in our tests on 54 other crystals with direct gaps over 1.2 eV, it missed the refractive index measured below the gap by 3% on average."}, "notes": ["In a magnet one shift for all transitions is crude, and those within an ion's own shell, which colour many such crystals, are missing.", "The onsets share the error of HSE06's gap. In our tests on 44 magnetic insulators of 3d metals, HSE06 missed the measured gap, mostly an edge of absorption, by 0.7 eV on average, and was usually too wide.", "The remaining notes are on the crystal's structure and ground state.", "In our tests on oxides of divalent Mn or Ni, the gap in r²SCAN with a U was mostly too narrow, by up to 1.8 eV.", "r²SCAN+U can choose the wrong magnetic order, or give one to a crystal that really has none."], "caution": "The crystal's structure or ground state is in some doubt; see the notes after the results.", "values": {"refractive_index_at_long_wavelengths": 1.97, "electronic_permittivity": 3.87, "refractive_index_at_589_nm": 2.02, "refractive_index_at_589_nm_by_polarisation": {"along b": 1.99, "at 32° from c": 2.01, "at 57° from a": 2.06}, "birefringence_at_long_wavelengths": 0.069, "birefringence_at_589_nm": 0.073, "abbe_number": 26, "onset_of_direct_absorption_at_1_per_μm_eV": 4.37, "onset_above_band_gap_eV": 0.11, "onset_of_direct_absorption_at_10_per_μm_eV": 4.55, "direct_absorption_at_589_nm_per_μm": 0, "efficiency_of_an_ideal_solar_cell_0.5_μm_thick_by_direct_absorption_percent": 0.0}, "structure": {"cell": {"a": 9.305, "b": 6.143, "c": 7.59, "beta": 114.76}, "sites": [["Sr", "2a", 0, 0, 0], ["Ni", "4f", 0.25, 0.25, 0.5], ["V", "4i", 0.4181, 0, 0.2274], ["O", "4i", 0.1816, 0, 0.6357], ["O", "4i", 0.2865, 0, 0.9934], ["O", "4i", 0.3043, 0, 0.3608], ["O", "8j", 0.0324, 0.2692, 0.2727], ["H", "4i", 0.0747, 0, 0.6279], ["H", "4i", 0.2443, 0, 0.7851]], "relaxed_in": "r²SCAN+U (U = 2.4 eV on Ni and 1 eV on V)", "starting_structure": "a calculated one from the Open Quantum Materials Database"}, "ground_state": {"method": "r²SCAN+U", "program": "dft", "energy_above_hull_meV_per_atom": 3, "magnetic_order": "antiferromagnetic", "kind_of_order_is_decided_in_this_method": false}, "notes_on_the_results": {"notes": ["Every transition is moved up by 1.09 eV, which makes the least direct gap 4.29 eV, as in HSE06. The band gap in HSE06 is 4.26 eV, and without phonons nothing is absorbed between the two.", "The transition across r²SCAN+U's least direct gap is forbidden or nearly so: its Kane energy 2|p|²/m is under 0.01 eV. The first transition at that point whose mean Kane energy is 1 eV or more lies 1.32 eV higher.", "Some polarisation reaches 1 per μm at 4.34 eV, and at 4.47 eV all of them do, a spread of 0.13 eV. The first polarisation lies nearly perpendicular to the bc plane and the last nearly perpendicular to the ab plane, 65° apart.", "Up to 11 eV, the mean ε₂, smoothed by 0.1 eV, has peaks of 3.8 at 5.7 eV, 4.9 at 7.7 eV and 4.7 at 9.1 eV.", "The remaining notes are on the crystal's structure and ground state.", "The magnetic order is undecided, since the lowest states are too close to rank with confidence.", "The gap depends on the order: in r²SCAN+U and on the same k-points, another state, with a net moment of 4.0 μB per formula unit, has a gap that is 0.19 eV narrower."]}, "run_times": {"this_property": ["HSE06 single point with band energies (38 atoms, 18 k-points, bands at 7 k-points, spin-polarised): 2.5 min on 16 vCPUs (Intel Xeon).", "r²SCAN+U single point with independent-particle optics (38 atoms, 96 k-points, 48-point k-mesh for the optics, 281 bands, k·p interpolation between the k-points, spin-polarised): 3.8 min on 16 vCPUs (Intel Xeon).", "r²SCAN+U single point with independent-particle optics (38 atoms, 96 k-points, 1 k-point for the optics, 104 empty bands, spin-polarised): 4.5 min on 16 vCPUs (Intel Xeon).", "Together these used 2.9 vCPU-hours."]}}